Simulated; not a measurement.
{"formula": "Y2ZnSe4", "space_group": "Fd-3m", "property": "electronic permittivity and Born charges", "method": {"name": "HSE06 perturbation theory, with the ions held, on the structure from r²SCAN+rVV10", "program": "dft", "known_error": "In our tests of HSE06 on 19 crystals without moments, the electronic permittivity was typically 2% from the measured one, and at worst 35% too low."}, "notes": ["The indices and the reflectance, at normal incidence, hold well below the gap and above the vibrations, and the polarisability is by Clausius and Mossotti's relation.", "Tensors have x along a and y in the plane of a and b, and a Born tensor is that of the atom at its site's listed position, with a row for each direction of the field.", "The structure's stability wasn't tested in HSE06.", "The remaining notes are on the crystal's structure and ground state.", "A real form can lie above another if it is made at high pressure or temperature. DFT can also misrank two forms, as r²SCAN puts rutile above anatase, and hcp Co above bcc."], "caution": "Some of these results are doubtful; see the notes after them.", "values": {"electronic_permittivity": 6.39, "refractive_index": 2.53, "principal_refractive_indices": [2.527, 2.527, 2.527], "birefringence": 0.0, "reflectance_below_the_gap": 0.187, "electronic_polarisability_Å3_per_formula_unit": 28.5, "electronic_permittivity_tensor": [[6.39, 0, 0], [0, 6.39, 0], [0, 0, 6.39]], "born_charges_e": [{"site": "Y", "mean": 3.58, "tensor": [[3.58, 0.29, 0.29], [0.29, 3.58, 0.29], [0.29, 0.29, 3.58]]}, {"site": "Zn", "mean": 2.75}, {"site": "Se", "mean": -2.47, "tensor": [[-2.47, -0.35, -0.35], [-0.35, -2.47, -0.35], [-0.35, -0.35, -2.47]]}]}, "structure": {"origin_choice": 2, "cell": {"a": 11.412}, "sites": [["Y", "16c", 0, 0, 0], ["Zn", "8b", 0.375, 0.375, 0.375], ["Se", "32e", 0.2492, 0.2492, 0.2492]], "relaxed_in": "r²SCAN+rVV10", "starting_structure": "a calculated one from the Materials Project"}, "ground_state": {"method": "r²SCAN+rVV10", "program": "dft", "energy_above_hull_meV_per_atom": 47, "magnetic_order": "none"}, "notes_on_the_results": {"notes": ["The DFT code puts the error of ε∞ from its k-points at 0.099, or 1.6% of its mean, which is within the 5% that we allow.", "Where the gap without exact exchange is narrow or closed, as it is here, HSE06's electronic permittivity can be far off.", "The remaining notes are on the crystal's structure and ground state.", "Another structure of this formula, one built by analogy with a form of Y₂ZnS₄, in space group Pnma, lies 24 meV per atom below the crystal.", "At its size, the gap in r²SCAN+rVV10 is typically 20 to 40% too narrow, by our tests, and can be under half the real one."]}, "run_times": {"this_property": ["HSE06 single point (14 atoms, 3×3×3 k-mesh): 25 s on 16 vCPUs (AMD EPYC).", "HSE06 DFPT permittivity and Born charges with their ground state (14 atoms, 3×3×3 k-mesh, 6×6×6 k-mesh for the field's response in a reduced basis, 2×2×2 k-mesh for the exact exchange in that response): 8.9 min on 32 vCPUs (AMD EPYC).", "Together these used 4.9 vCPU-hours."]}}